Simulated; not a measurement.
{"formula": "Hf3TiN4", "space_group": "R-3m", "property": "relaxed structure and formation energy", "method": {"name": "r²SCAN", "program": "dft", "known_error": "On compounds other than oxides and halides in our tests, it missed measured formation enthalpies by 0.06 eV per atom and volumes by 1.6% on average. Its competing phases and elements may have used any of our builds. Put on one zero, their energies agreed within 0.13 meV per atom in nine of ten, but about one magnetic run in fifty ended in another state."}, "notes": ["A learned potential took the relaxation's first steps, and DFT finished it. No distortion of lower symmetry was looked for, except any that an order of spins or orbitals brings, so the crystal may be unstable against one.", "The values with spin–orbit coupling rest on a further run, with no atom moved. All the others leave it out.", "The hull is built from a list of measured and predicted phases of these elements, in the same method. Most of those were relaxed by a learned potential and then loosely by DFT, which in a few left the potential's cell as it was.", "In our tests the cohesive energies of 22 transition metals missed by 0.4 eV per atom on average, and a compound carries its elements' errors in proportion.", "The states at the Fermi level are averaged over about 0.1 eV.", "A label such as Hf1 counts that element's sites, in the structure's order.", "The formation energy is relative to hcp Hf, ω-Ti (lower in r²SCAN than its usual form) and N₂ molecules.", "Our list of phases has no other structure of this formula, so none was compared."], "values": {"formation_energy_eV_per_atom": -1.881, "energy_above_hull_meV_per_atom": 43, "cohesive_energy_eV_per_atom": 7.25, "band_gap_eV": 0.0, "states_at_fermi_level_per_eV_per_atom": 0.32, "unenhanced_sommerfeld_coefficient_mJ_per_K2_per_mol_of_atoms": 0.75, "density_g_per_cm3": 11.95, "volume_Å3_per_atom": 11.1, "magnetic_order": "none", "formation_energy_with_spin_orbit_eV_per_atom": -1.877, "band_gap_with_spin_orbit_eV": 0.0, "states_at_fermi_level_with_spin_orbit_per_eV_per_atom": 0.32, "dimensions_of_bonding": 3, "is_polar": false, "nearest_neighbours_Å": {"Ti–N": 2.19, "Hf–N": 2.22}, "neighbours": {"Hf1": "6 N at 2.26 Å and 12 Hf (6 at 3.16 and 6 at 3.22 Å) [HfN₆ octahedron]", "Hf2": "6 N (3 at 2.22 and 3 at 2.26 Å), 3 Ti at 3.08 Å and 9 Hf (6 at 3.16 and 3 at 3.22 Å) [HfN₆ octahedron]", "Ti": "6 N at 2.19 Å, 6 Hf at 3.08 Å and 6 Ti at 3.16 Å [TiN₆ octahedron]", "N1": "3 Ti at 2.19 Å and 3 Hf at 2.22 Å", "N2": "6 Hf at 2.26 Å"}, "lowest_mixture_of_other_formulas": [{"formula": "HfN", "space_group": "P6_3/mmc", "share_of_atoms": 0.75, "formation_energy_eV_per_atom": -1.918, "structure_is_from": "OQMD"}, {"formula": "TiN", "space_group": "Fm-3m", "share_of_atoms": 0.25, "formation_energy_eV_per_atom": -1.943, "structure_is_from": "the Materials Project"}], "energy_above_that_mixture_meV_per_atom": 43}, "structure": {"cell": {"a": 3.161, "c": 30.784}, "sites": [["Hf", "3a", 0, 0, 0], ["Hf", "6c", 0, 0, 0.2471], ["Ti", "3b", 0, 0, 0.5], ["N", "6c", 0, 0, 0.1274], ["N", "6c", 0, 0, 0.3764]], "relaxed_in": "r²SCAN", "before_relaxation": {"source": "a calculated one from the Alexandria database", "space_group": "R-3m", "cell": {"a": 3.175, "c": 30.822}, "sites": [["Hf", "3a", 0, 0, 0], ["Hf", "6c", 0, 0, 0.2471], ["Ti", "3b", 0, 0, 0.5], ["N", "6c", 0, 0, 0.1272], ["N", "6c", 0, 0, 0.3764]]}}, "notes_on_the_results": {"notes": ["Through its 6 N, Hf1 shares edges with 12 Hf, and corners with 6 Hf (Hf–N–Hf 180°). Through its 6 N, Hf2 shares edges with 9 Hf and 3 Ti, and corners with 3 Hf (Hf–N–Hf 180°) and 3 Ti. Through its 6 N, Ti shares edges with 6 Hf and 6 Ti, and corners with 6 Hf.", "The HfN in the mixture lies 39 meV per atom below a measured form, which is in space group Fm-3m (COD 1539063).", "The relaxed crystal is itself among the listed phases, one from Alexandria.", "No lower state came from starting with parallel or opposed spins. The first, coarse run had moments, which died in the relaxation."]}, "run_times": {"relaxation_and_ground_state": ["The learned potential PET-MAD, first guess at the structure, which DFT may not use (8 atoms): 12 s on 4 vCPUs (AMD EPYC).", "r²SCAN single point, 9 runs: from 4 s (8 atoms, 98 k-points, spin-polarised) to 59 s (16 atoms, 216 k-points, spin-polarised, light settings) on 4 vCPUs, summing to 2.4 min.", "r²SCAN single point (16 atoms, 256 k-points, spin-polarised, light settings): 11 s on 16 vCPUs (AMD EPYC).", "r²SCAN relaxation, 2 runs (8 atoms, 432 k-points, spin-polarised, 6 steps): 17 to 35 s each on 4 vCPUs (Intel Xeon).", "r²SCAN single point with band energies (8 atoms, 675 k-points, bands at 276 k-points): 12 s on 4 vCPUs (Intel Xeon Platinum 8559C).", "r²SCAN single point with density of states (8 atoms, 256 k-points, 2,048-point k-mesh for the density of states): 14 s on 4 vCPUs (Intel Xeon).", "r²SCAN+SOC single point with density of states (8 atoms, 256 k-points, 2,048-point k-mesh for the density of states): 3 s on one H100 GPU.", "Together these used 19 vCPU-minutes and 3 s of an H100."]}}